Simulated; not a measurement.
{"property": "formation energy and charge levels of a defect in a 2D semiconductor or insulator", "host": "monolayer HfSe₂ (1T)", "formula": "HfSe2", "defect": "an adatom of Pt", "symbol": "Pt_ad", "series": ["Adatoms on monolayer HfSe₂, with what is put in changing", "Monolayers with Pt as an adatom, with the host changing"], "method": "Plane-wave PAW DFT in our DFT code, on a free-standing monolayer that repeats only in its plane, with no symmetry and no vibrations. r²SCAN+rVV10 made 103 rough relaxations in a cell of 36 sites at one k-point, from different sites, remade bonds, random moves and net spins, and from the lowest neutral shapes among 120 relaxations in the learned potential PET-MAD and in another. r²SCAN+rVV10 relaxed the lowest few at each charge in the main cell of 108 sites at Γ, and HSE06, which has no dispersion here, relaxed the lowest few of those, and each charge's shape at the next. r²SCAN+rVV10 also tried HSE06's lowest. rev-vdW-DF2 relaxed only r²SCAN+rVV10's lowest, or failing that HSE06's. Each of these three functionals has its own lattice, which is held. Forces were brought under 0.025 eV/Å. The charges from −2 to +2 were tried. The screened hybrid is a single point on HSE06's structure. It is r²SCAN with a share of exact exchange that follows the sheet's calculated screening, from 8% at short range to 100% at long range. Spin–orbit coupling is only in the values that name it, which are single points with any moment along the normal. Each listed charge's lowest state in the main cell was tested by our DFT code's search for lower electronic states. A charged cell is corrected to a lone defect by our own form of the dielectric-slab correction (after Komsa and others, Phys. Rev. X 4, 031044), with r²SCAN+rVV10's static polarisabilities and the far atoms' potentials.", "lab_check_and_known_error": "This kind missed its lab check for levels, sites and ionisation energies, and passed it for the type of doping. The levels were measured by tunnelling in Mo and W dichalcogenides on substrates, while these sheets are free, and are themselves uncertain by 0.1 to 0.35 eV. With spin–orbit shifts added, HSE06's one-electron levels missed 21 measured depths by 0.30 eV on average (14% of the gap, against a mark of 10%), mostly by being shallower, and ordered 87% of clearly different pairs rightly. Its charge transition levels missed 12 by 0.29 eV (15%), the screened hybrid's by 0.27 (14%), and both ordered only 55% rightly. HSE06 had the measured type of doping in 24 of 26 cases, and the site, shape or spin in 10 of 14, some of them measured on thicker crystals, and two hosts' ionisation energies missed by 3% on average. Before doubtful measurements were set aside those were 25 of 29, 10 of 15 and, for three hosts, 6%. No formation energy was checked against a measurement. In r²SCAN+rVV10, and mostly in Mo and W dichalcogenides, a cell about twice as large moved formation energies and levels by 0.02 eV on average (under 1% of the mean energy or gap), though a shallow carrier's can move by 0.2. In that functional VASP repeated 49 formation energies to 0.02 eV on average (0.7% of their mean size), and 99 levels to under 0.01 eV (0.3% of the gap). In 59 cases from across this kind, a search with three times the starts found an HSE06 state that was over 0.1 eV lower (4% of a typical gap) at 10 of 195 charges, by up to 0.85 eV, though at none in a Mo or W dichalcogenide.", "definitions": "A defect counts as named while its guests stay near their sites and no other atom leaves its own by most of a bond. Other defects of the same atoms, such as swaps, weren't searched in full. Charge transition levels are thermodynamic, between the lowest shapes and spins found at each charge, and include the weakly screened energy of charging a sheet in vacuum. Of the band gaps, only the screened hybrid's and G₀W₀'s have that energy too, so a level just beyond another method's edge (a negative depth) can be inside a free sheet's gap. The screened hybrid's depths can be a few tenths of an eV too large, as its gap is mostly wider than G₀W₀'s and lacks spin–orbit coupling. A substrate or a dielectric would narrow the gap, and make donors and acceptors shallower. A carrier spreads over the cell if its mean weight on the outer half of the atoms is over 60% of that on all. A charge that is only such a carrier isn't counted, and a method that doesn't hold a charge has no value for its levels. A defect that is positive at mid-gap acts as a donor, and one that is negative as an acceptor, while a neutral one may still be a deep trap. There two charges are given where a level lies within 0.1 eV, and a neutral defect's spread carrier counts as given up. The screening length is 2π times the in-plane polarisability. One-electron levels are Kohn–Sham eigenvalues above that method's valence band, aligned by the far atoms with no charge correction. They're among the ten bands on either side of the last filled one, less those that spread over the cell. Without spin or spin–orbit coupling each holds two electrons. HSE06's solid reservoirs have r²SCAN+rVV10's cells, which are scaled to its own minimum unless they hold layers, chains or molecules. In a limit that is rich in one of the host's elements, the monolayer sets the other's, and no further compound is considered. A method in which the monolayer is unstable against its elements has no such limits. Heights count from the bent sheet, and nearest atoms are in Å from the defect's middle, with z along the normal. Moments are Hirshfeld's. A small v is a vacancy.", "notes": ["HSE06 suits metals poorly, so its formation energies that rest on metallic Pt are less sure, though the levels don't rest on that. In HSE06, r²SCAN+rVV10 and rev-vdW-DF2 that metal has a cohesion of about 4.9, 6.1 and 5.9 eV an atom.", "Pt_ad(+2) is counted, in r²SCAN+rVV10 and the runs that start from it, with a net spin of 0 μB and another shape. There: One Pt lies 0.35 Å beyond the sheet's outer plane of atoms, in a hollow, with 3 Se at 2.33 and 2.50 (×2) Å and 1 Hf at 2.50 Å. Of the host's atoms, these have drawn apart: Hf–Se from 2.67 to 3.94 Å. The sheet bends by 0.2 Å across the cell.", "Pt_ad(+1) is counted, in r²SCAN+rVV10 and the runs that start from it, with another shape. There: One Pt lies 0.39 Å beyond the sheet's outer plane of atoms, in a hollow, with 3 Se at 2.35 and 2.53 (×2) Å and 1 Hf at 2.50 Å. Of the host's atoms, these have drawn apart: Hf–Se from 2.67 to 3.98 Å. The sheet bends by 0.2 Å across the cell.", "In the screened hybrid the charge +2 is stable over less than 0.15 eV, which is within the method's error.", "In the screened hybrid the charge -2 is stable over less than 0.15 eV, which is within the method's error."], "host_values": {"lattice_constants_Å": {"HSE06": [3.771], "r²SCAN+rVV10": [3.755], "rev-vdW-DF2": [3.75]}, "bonds_in_HSE06_Å": {"Hf–Se": [2.68]}, "band_gap_eV": {"HSE06": 1.36, "screened hybrid": 2.06, "r²SCAN+rVV10": 0.95, "rev-vdW-DF2": 0.57, "r²SCAN+rVV10 with spin–orbit coupling": 0.78, "G₀W₀ from r²SCAN, on HSE06's structure": 2.03}, "valence_band_from_the_vacuum_eV": {"HSE06": -6.14, "screened hybrid": -6.49, "r²SCAN+rVV10": -5.9, "rev-vdW-DF2": -5.69, "r²SCAN+rVV10 with spin–orbit coupling": -5.71}, "static_screening_length_in_r²SCAN+rVV10_Å": 133.8, "formation_energy_eV_per_formula_unit": {"HSE06": -4.65, "r²SCAN+rVV10": -4.4, "rev-vdW-DF2": -3.82}}, "formation_energy_when_neutral_eV": {"from fcc Pt": {"HSE06": 0.88, "r²SCAN+rVV10": 1.38, "rev-vdW-DF2": 1.19}}, "energy_released_as_the_free_neutral_atom_joins_the_sheet_eV": {"HSE06": 3.97, "r²SCAN+rVV10": 4.72, "rev-vdW-DF2": 4.71}, "charge_with_the_Fermi_level_at_mid_gap": {"HSE06": "0", "screened hybrid": "0", "r²SCAN+rVV10": "0", "rev-vdW-DF2": "0"}, "charges_stable_within_the_gap": {"HSE06": [0], "screened hybrid": [2, 1, 0, -1, -2]}, "charge_transition_levels": [{"transition": "(+2/+1)", "caution": "Some of these results are doubtful; see the notes after them.", "from_the_vacuum_eV": {"HSE06": -6.44, "screened hybrid": -6.46, "r²SCAN+rVV10": -6.23, "rev-vdW-DF2": -6.07, "r²SCAN+rVV10 with spin–orbit coupling": -6.13}, "above_the_valence_band_eV": {"HSE06": -0.3, "screened hybrid": 0.04, "r²SCAN+rVV10": -0.33, "rev-vdW-DF2": -0.38, "r²SCAN+rVV10 with spin–orbit coupling": -0.42}, "below_the_conduction_band_eV": {"HSE06": 1.67, "screened hybrid": 2.02, "r²SCAN+rVV10": 1.29, "rev-vdW-DF2": 0.95, "r²SCAN+rVV10 with spin–orbit coupling": 1.2}, "notes_on_the_results": {"caution": ["The defect overlaps its images, so this value depends on the cell's size. In r²SCAN+rVV10 it moves by -0.25 eV from Γ to the zone's boundary. At the charge +2, r²SCAN+rVV10 has another shape or spin than HSE06, and rev-vdW-DF2 starts from that. At the charge +1, r²SCAN+rVV10 has another shape or spin than HSE06, and rev-vdW-DF2 starts from that. At the charge +2 the carrier is lower when spread over the cell in r²SCAN+rVV10, where a higher state that holds it is counted. At the charge +1 the carrier is lower when spread over the cell in r²SCAN+rVV10, where a higher state that holds it is counted."]}}, {"transition": "(+1/0)", "caution": "Some of these results are doubtful; see the notes after them.", "from_the_vacuum_eV": {"HSE06": -6.15, "screened hybrid": -6.17, "r²SCAN+rVV10": -6.37, "rev-vdW-DF2": -6.27, "r²SCAN+rVV10 with spin–orbit coupling": -6.33}, "above_the_valence_band_eV": {"HSE06": -0.02, "screened hybrid": 0.32, "r²SCAN+rVV10": -0.47, "rev-vdW-DF2": -0.58, "r²SCAN+rVV10 with spin–orbit coupling": -0.61}, "below_the_conduction_band_eV": {"HSE06": 1.38, "screened hybrid": 1.73, "r²SCAN+rVV10": 1.42, "rev-vdW-DF2": 1.14, "r²SCAN+rVV10 with spin–orbit coupling": 1.39}, "notes_on_the_results": {"caution": ["The defect overlaps its images, so this value depends on the cell's size. In r²SCAN+rVV10 it moves by -0.15 eV from Γ to the zone's boundary. At the charge +1, r²SCAN+rVV10 has another shape or spin than HSE06, and rev-vdW-DF2 starts from that. At the charge +1 the carrier is lower when spread over the cell in r²SCAN+rVV10, where a higher state that holds it is counted."]}}, {"transition": "(0/-1)", "from_the_vacuum_eV": {"HSE06": -4.77, "screened hybrid": -4.8, "r²SCAN+rVV10": -4.9, "rev-vdW-DF2": -5.04, "r²SCAN+rVV10 with spin–orbit coupling": -4.89}, "above_the_valence_band_eV": {"HSE06": 1.37, "screened hybrid": 1.69, "r²SCAN+rVV10": 1.0, "rev-vdW-DF2": 0.65, "r²SCAN+rVV10 with spin–orbit coupling": 0.82}, "below_the_conduction_band_eV": {"HSE06": -0.01, "screened hybrid": 0.36, "r²SCAN+rVV10": -0.05, "rev-vdW-DF2": -0.08, "r²SCAN+rVV10 with spin–orbit coupling": -0.04}}, {"transition": "(-1/-2)", "caution": "Some of these results are doubtful; see the notes after them.", "from_the_vacuum_eV": {"HSE06": -4.42, "screened hybrid": -4.46, "r²SCAN+rVV10": -4.55, "rev-vdW-DF2": -4.7, "r²SCAN+rVV10 with spin–orbit coupling": -4.54}, "above_the_valence_band_eV": {"HSE06": 1.72, "screened hybrid": 2.03, "r²SCAN+rVV10": 1.35, "rev-vdW-DF2": 0.99, "r²SCAN+rVV10 with spin–orbit coupling": 1.17}, "below_the_conduction_band_eV": {"HSE06": -0.36, "screened hybrid": 0.02, "r²SCAN+rVV10": -0.4, "rev-vdW-DF2": -0.42, "r²SCAN+rVV10 with spin–orbit coupling": -0.39}, "notes_on_the_results": {"caution": ["The defect overlaps its images, so this value depends on the cell's size. In r²SCAN+rVV10 it moves by +0.13 eV from Γ to the zone's boundary."]}}], "agreement_of_the_methods": "HSE06, r²SCAN+rVV10 and rev-vdW-DF2 agree on the sign of the formation energy from the elements, and span 0.50 eV, or 36% of the largest. HSE06, screened hybrid, r²SCAN+rVV10 and rev-vdW-DF2 agree on its charge at mid-gap. From the vacuum, the 4 functionals' (+2/+1) levels span 0.39 eV, or 29% of HSE06's gap. From the vacuum, the 4 functionals' (+1/0) levels span 0.22 eV, or 16% of HSE06's gap. From the vacuum, the 4 functionals' (0/-1) levels span 0.27 eV, or 20% of HSE06's gap. From the vacuum, the 4 functionals' (-1/-2) levels span 0.28 eV, or 21% of HSE06's gap.", "states": [{"charge": 2, "method": "HSE06", "net_spin_μB": 2, "structure": "One Pt lies 0.36 Å beyond the sheet's outer plane of atoms, in line with a site of Se on the sheet's far side along the normal, with 3 Se at 2.42 Å and 3 Hf at 2.87 Å.", "largest_moments_μB": ["Pt 0.23", "Se 0.12", "Se 0.12", "Se 0.12"], "Bader_charges_e": ["Pt -0.40"], "one_electron_levels_in_the_gap_eV": {"HSE06": ["0.25 (×2): down, empty, 80% on Se, 10% on Hf, 10% on Pt"], "r²SCAN+rVV10 with spin–orbit coupling": ["0.13 (×2): empty"]}, "charge_correction_eV": 1.7, "nearest_atoms": ["Pt 0.00 0.00 2.03", "Se 2.08 1.20 1.79", "Se 0.00 -2.41 1.79", "Se -2.08 1.20 1.78", "Hf 1.89 -1.09 0.16", "Hf 0.00 2.18 0.16", "Hf -1.89 -1.09 0.16", "Se 0.00 0.00 -1.44"], "next_states_found": [{"higher_by_eV": {"HSE06": 0.11}, "net_spin_μB": 0, "structure": "One Pt lies 0.21 Å beyond the sheet's outer plane of atoms, in a hollow, with 3 Se at 2.27 and 2.51 (×2) Å and 3 Hf at 2.79 (×2) and 3.25 Å. Of the host's atoms, these have drawn apart: Hf–Se from 2.68 to 3.41 Å and Hf–Se from 2.68 to 3.42 Å."}]}, {"charge": 1, "method": "HSE06", "net_spin_μB": 1, "structure": "One Pt lies 0.36 Å beyond the sheet's outer plane of atoms, in line with a site of Se on the sheet's far side along the normal, with 3 Se at 2.41 and 2.44 (×2) Å and 3 Hf at 2.84 (×2) and 2.87 Å. The sheet bends by 0.1 Å across the cell.", "largest_moments_μB": ["Pt 0.11", "Se 0.07"], "Bader_charges_e": ["Pt -0.45"], "one_electron_levels_in_the_gap_eV": {"HSE06": ["0.23: down, empty, 81% on Se, 10% on Hf, 10% on Pt"], "r²SCAN+rVV10 with spin–orbit coupling": ["0.22: empty"]}, "charge_correction_eV": 0.44, "nearest_atoms": ["Pt 0.00 0.00 2.06", "Se -0.01 -2.40 1.82", "Se 2.08 1.25 1.79", "Se -2.09 1.24 1.79", "Hf 1.88 -1.05 0.21", "Hf -1.88 -1.05 0.21", "Hf 0.00 2.20 0.22", "Se 0.00 0.03 -1.40"]}, {"charge": 0, "method": "HSE06", "net_spin_μB": 0, "structure": "One Pt lies 0.37 Å beyond the sheet's outer plane of atoms, in line with a site of Se on the sheet's far side along the normal, with 3 Se at 2.44 Å and 3 Hf at 2.83 Å. The sheet bends by 0.2 Å across the cell.", "Bader_charges_e": ["Pt -0.49"], "one_electron_levels_in_the_gap_eV": {"HSE06": [], "r²SCAN+rVV10 with spin–orbit coupling": ["0.71 (×2): empty"]}, "nearest_atoms": ["Pt 0.00 0.00 2.10", "Se 2.10 1.22 1.82", "Se -0.01 -2.43 1.83", "Se -2.11 1.21 1.82", "Hf 1.86 -1.08 0.27", "Hf -0.01 2.16 0.27", "Hf -1.88 -1.08 0.27", "Se -0.01 0.00 -1.36"], "next_states_found": [{"higher_by_eV": {"HSE06": 0.09}, "net_spin_μB": 0, "structure": "One Pt lies 0.24 Å beyond the sheet's outer plane of atoms, in a hollow, with 2 Se at 2.38 and 2.43 Å and 3 Hf at 2.55, 2.86 and 3.15 Å. Of the host's atoms, these have drawn apart: Hf–Se from 2.68 to 3.83 Å. The sheet bends by 0.2 Å across the cell."}]}, {"charge": -1, "method": "HSE06", "net_spin_μB": 1, "structure": "One Pt lies 0.29 Å beyond the sheet's outer plane of atoms, in line with a site of Se on the sheet's far side along the normal, with 3 Se at 2.46 Å and 3 Hf at 2.78 Å. The sheet bends by 0.2 Å across the cell.", "largest_moments_μB": ["Hf 0.07", "Hf 0.07", "Hf 0.07", "Hf 0.06", "Hf 0.06", "Hf 0.06"], "Bader_charges_e": ["Pt -0.58"], "one_electron_levels_in_the_gap_eV": {"HSE06": ["1.08: up, filled, 57% on Hf, 37% on Se, 6% on Pt"], "r²SCAN+rVV10 with spin–orbit coupling": ["0.62: filled", "0.72: empty"]}, "charge_correction_eV": 0.42, "nearest_atoms": ["Pt 0.00 0.00 2.04", "Se 2.12 1.23 1.88", "Se -0.01 -2.46 1.88", "Se -2.13 1.23 1.87", "Hf 1.86 -1.08 0.29", "Hf 0.00 2.15 0.29", "Hf -1.87 -1.08 0.28", "Se 0.00 0.00 -1.36"]}, {"charge": -2, "method": "HSE06", "net_spin_μB": 0, "structure": "One Pt lies 0.19 Å beyond the sheet's outer plane of atoms, in line with a site of Se on the sheet's far side along the normal, with 3 Se at 2.49 Å and 3 Hf at 2.71 Å. The sheet bends by 0.2 Å across the cell.", "Bader_charges_e": ["Pt -0.69"], "one_electron_levels_in_the_gap_eV": {"HSE06": ["1.08: filled, 56% on Hf, 37% on Se, 7% on Pt"], "r²SCAN+rVV10 with spin–orbit coupling": ["0.62 (×2): filled"]}, "charge_correction_eV": 1.73, "nearest_atoms": ["Pt 0.00 0.00 1.95", "Se 2.16 1.25 1.92", "Se -0.01 -2.49 1.92", "Se -2.16 1.24 1.92", "Hf 1.85 -1.07 0.29", "Hf 0.00 2.14 0.29", "Hf -1.86 -1.07 0.29", "Se 0.00 0.00 -1.38"]}], "lowest_neutral_shapes_of_the_search": [{"method": "r²SCAN+rVV10, roughly, in the small cell", "above_the_lowest_eV": 0.0, "net_spin_μB": 0, "structure": "One Pt lies 0.32 Å beyond the sheet's outer plane of atoms, in line with a site of Se on the sheet's far side along the normal, with 3 Se at 2.42 and 2.45 (×2) Å and 3 Hf at 2.80 (×2) and 2.83 Å."}, {"method": "r²SCAN+rVV10, roughly, in the small cell", "above_the_lowest_eV": 0.1, "net_spin_μB": 0, "structure": "One Pt lies 0.17 Å beyond the sheet's outer plane of atoms, in a hollow, with 3 Se at 2.38, 2.42 and 3.02 Å and 3 Hf at 2.53, 2.84 and 3.06 Å. Of the host's atoms, these have drawn apart: Hf–Se from 2.67 to 3.71 Å."}, {"method": "r²SCAN+rVV10, roughly, in the small cell", "above_the_lowest_eV": 0.1, "net_spin_μB": 0, "structure": "One Pt lies 0.10 Å beyond the sheet's outer plane of atoms, in a hollow, with 2 Se at 2.40 Å and 3 Hf at 2.51, 2.91 and 2.97 Å. Of the host's atoms, these have drawn apart: Hf–Se from 2.67 to 3.46 Å and Hf–Se from 2.67 to 3.56 Å."}, {"method": "r²SCAN+rVV10, roughly, in the small cell", "above_the_lowest_eV": 0.61, "net_spin_μB": 0, "structure": "One Pt lies 0.37 Å beyond the sheet's outer plane of atoms, in a hollow, with 3 Se at 2.36 and 2.56 (×2) Å and 3 Hf at 2.46, 3.70 and 3.72 Å. Of the host's atoms, these have drawn apart: Hf–Se from 2.67 to 3.97 Å."}], "run_times": ["r²SCAN+rVV10 single point in our DFT code (36 atoms): 17 s on 4 vCPUs (AMD EPYC).", "r²SCAN+rVV10 rough relaxations of the search, up to eight in turn, in our DFT code, 20 runs (37 atoms): 45 to 2,348 s each on 4 vCPUs (AMD EPYC 9755).", "relaxations with a learned potential, and not DFT (37 atoms): 7 s on one shared H100.", "relaxations with the learned potential PET-MAD, and not DFT (37 atoms): 136 s on 16 vCPUs (AMD EPYC).", "r²SCAN+rVV10 single point in our DFT code, 7 runs (108 to 109 atoms): 94 to 296 s each on 16 vCPUs (AMD EPYC, AMD EPYC 9755, Intel Xeon 6975P-C).", "r²SCAN+rVV10 relaxation in our DFT code, 10 runs (109 atoms): 214 to 626 s each on 16 vCPUs (AMD EPYC 9755, Intel Xeon 6975P-C).", "r²SCAN+rVV10 relaxation in our DFT code, in which at least one calculation stopped for want of memory, 3 runs (109 atoms): 619 to 715 s each on 16 vCPUs (AMD EPYC 9755).", "r²SCAN+rVV10 relaxation in our DFT code, 3 runs (109 atoms): 24 to 28 s each on one H100.", "HSE06 single point in our DFT code (108 atoms): 14 s on one H200.", "HSE06 relaxation in our DFT code, 11 runs (109 atoms): 14 to 36 s each on one H100.", "HSE06 search for a lower electronic state in our DFT code, 7 runs (109 atoms): 48 to 85 s each on one H100.", "r²SCAN+rVV10 search for a lower electronic state in our DFT code, in which at least one calculation stopped for want of memory, 4 runs (109 atoms): 541 to 593 s each on 16 vCPUs (AMD EPYC 9755, Intel Xeon 6975P-C).", "r²SCAN+rVV10 search for a lower electronic state in our DFT code, 4 runs (109 atoms): 22 to 39 s each on one H100.", "screened hybrid single point in our DFT code (108 atoms): 45 s on one H200.", "screened hybrid single point with a search for a lower electronic state in our DFT code, 5 runs (109 atoms): 107 to 281 s each on one H100.", "rev-vdW-DF2 single point in our DFT code (108 atoms): 38 s on 16 vCPUs (AMD EPYC).", "rev-vdW-DF2 relaxation with a search for a lower electronic state in our DFT code, 5 runs (109 atoms): 183 to 562 s each on 16 vCPUs (AMD EPYC 9755, Intel Xeon 6975P-C, Intel Xeon Platinum 8488C).", "r²SCAN+rVV10 spin–orbit single point in our DFT code (108 atoms): 25 s on one H200.", "r²SCAN+rVV10 spin–orbit single point with a search for a lower electronic state in our DFT code, 5 runs (109 atoms): 36 to 77 s each on one H100.", "r²SCAN+rVV10 search for a lower electronic state in our DFT code, 2 runs (109 atoms): 863 to 920 s each on 16 vCPUs (AMD EPYC 9755, Intel Xeon 6975P-C)."]}